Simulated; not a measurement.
{"series": "acac* → CH3C(O)CHC(CH2)O* + H* (acac is acetylacetonate, C5H7O2), on the clean faces of conductors", "what_changes": "the face", "about": "These values are gathered from the members' own records, and the series may have further members that aren't given here. A pair of members is compared in the methods that have both. The methods disagree on it if two put it in opposite orders, each by more than any stated margin, and it's otherwise too close to tell if one is within that margin. Signs are counted likewise. A percentage is null where the mean size is within the margin. Agreement between methods doesn't show that they're right.", "quantities": [{"quantity": "the reaction's energy, in eV", "methods_and_checks": ["Plane-wave PAW DFT. rev-vdW-DF2 made the structures and vibrations, from starts that learned potentials proposed, and r²SCAN+rVV10, optB88-vdW and RPBE are single points on those structures. optB88-vdW is close kin to rev-vdW-DF2, so their agreement shows little, and RPBE has no dispersion, so it binds large fragments too weakly. A star marks what is adsorbed. Each fragment is alone in its cell on a clean face, where a film that grows is crowded and rough. Energies are electronic, with no zero-point energy unless they say so. Against 9 binding energies of H, O and small molecules on Ru, Rh and Ir, derived from measurements, the mean absolute error was 0.33 eV (29% of the mean size) in rev-vdW-DF2, 0.49 (43%) in r²SCAN+rVV10, 0.33 (29%) in optB88-vdW and 0.29 (25%) in RPBE. In rev-vdW-DF2, all of them were too strong. RPBE's error is mostly that of NH₃ and two alkanes, which it binds too weakly or not at all. In rev-vdW-DF2, 7 differences between them of over 0.2 eV (0.61 on average) were 25% off, and 100% had the right sign. So rev-vdW-DF2 missed our pass mark (0.2 eV and 25%, with differences under 50% off and 85% right in sign). Trends between faces are barely tested. No measured case had a halogen, a precursor or a large ligand, or was on Mo or a compound."], "members": [{"member": "Al₃Sc(111)", "rev-vdW-DF2": -0.06, "r²SCAN+rVV10": -0.15, "optB88-vdW": -0.1, "RPBE": 0.2}, {"member": "Co(0001)", "rev-vdW-DF2": -0.12, "r²SCAN+rVV10": -0.06, "optB88-vdW": 0.0, "RPBE": 0.15}, {"member": "CoAl(110)", "rev-vdW-DF2": -0.35, "r²SCAN+rVV10": -0.32, "optB88-vdW": -0.31, "RPBE": -0.24}, {"member": "CoSi(100)", "rev-vdW-DF2": 0.12, "r²SCAN+rVV10": 0.13, "optB88-vdW": 0.09, "RPBE": 0.13}, {"member": "CoSi₂(111)", "rev-vdW-DF2": -0.35, "r²SCAN+rVV10": -0.47, "optB88-vdW": -0.32, "RPBE": -0.14}, {"member": "Cu(111)", "rev-vdW-DF2": 0.44, "r²SCAN+rVV10": 0.18, "optB88-vdW": 0.57, "RPBE": 0.95}, {"member": "Ir(100)", "rev-vdW-DF2": -0.56, "r²SCAN+rVV10": -0.78, "optB88-vdW": -0.48, "RPBE": -0.16}, {"member": "IrAl(110)", "rev-vdW-DF2": -0.39, "r²SCAN+rVV10": -0.47, "optB88-vdW": -0.38, "RPBE": -0.39}, {"member": "IrSi(011)", "rev-vdW-DF2": -0.31, "r²SCAN+rVV10": -0.55, "optB88-vdW": -0.17, "RPBE": -0.15}, {"member": "MnP-type RhSi(011)", "rev-vdW-DF2": -0.22, "r²SCAN+rVV10": -0.25, "optB88-vdW": -0.34, "RPBE": -0.31}, {"member": "Mo(111)", "rev-vdW-DF2": -0.37, "r²SCAN+rVV10": -0.5, "optB88-vdW": -0.38, "RPBE": -0.26}, {"member": "Mo(321)", "rev-vdW-DF2": -0.64, "r²SCAN+rVV10": -0.77, "optB88-vdW": -0.58, "RPBE": -0.47}, {"member": "Ni(111)", "rev-vdW-DF2": -0.05, "r²SCAN+rVV10": -0.11, "optB88-vdW": 0.0, "RPBE": 0.05}, {"member": "NiAl(100)", "rev-vdW-DF2": -0.83, "r²SCAN+rVV10": -0.97, "optB88-vdW": -0.81, "RPBE": -0.76}, {"member": "NiSi(010)", "rev-vdW-DF2": 0.0, "r²SCAN+rVV10": -0.13, "optB88-vdW": 0.02, "RPBE": 0.07}, {"member": "NiSi(111)", "rev-vdW-DF2": -0.23, "r²SCAN+rVV10": -0.35, "optB88-vdW": -0.24, "RPBE": -0.14}, {"member": "NiSi₂(111)", "rev-vdW-DF2": 0.02, "r²SCAN+rVV10": -0.05, "optB88-vdW": -0.05, "RPBE": 0.1}, {"member": "Ni₂Al₃(10-11)", "rev-vdW-DF2": -0.67, "r²SCAN+rVV10": -0.73, "optB88-vdW": -0.7, "RPBE": -0.5}, {"member": "Pt(111)", "rev-vdW-DF2": -0.26, "r²SCAN+rVV10": -0.45, "optB88-vdW": -0.17, "RPBE": -0.11}, {"member": "PtSi(011)", "rev-vdW-DF2": -0.62, "r²SCAN+rVV10": -0.81, "optB88-vdW": -0.57, "RPBE": -0.26}, {"member": "Rh(100)", "rev-vdW-DF2": -0.43, "r²SCAN+rVV10": -0.61, "optB88-vdW": -0.36, "RPBE": -0.03}, {"member": "Rh(111)", "rev-vdW-DF2": -0.29, "r²SCAN+rVV10": -0.41, "optB88-vdW": -0.25, "RPBE": -0.26}, {"member": "Rh(211)", "rev-vdW-DF2": -0.22, "r²SCAN+rVV10": -0.31, "optB88-vdW": -0.15, "RPBE": 0.04}, {"member": "Ru(0001)", "rev-vdW-DF2": -0.54, "r²SCAN+rVV10": -0.72, "optB88-vdW": -0.45, "RPBE": -0.41}, {"member": "Ru(10-11)", "rev-vdW-DF2": -0.56, "r²SCAN+rVV10": -0.64, "optB88-vdW": -0.55, "RPBE": -0.52}, {"member": "Ru(10-15)", "rev-vdW-DF2": -0.31, "r²SCAN+rVV10": -0.43, "optB88-vdW": -0.26, "RPBE": 0.14}, {"member": "RuAl(110)", "rev-vdW-DF2": -0.18, "r²SCAN+rVV10": -0.32, "optB88-vdW": -0.11, "RPBE": -0.02}, {"member": "ScSi(010)", "rev-vdW-DF2": -0.48, "r²SCAN+rVV10": -0.55, "optB88-vdW": -0.56, "RPBE": -0.55}, {"member": "η₂-CuAl(001)", "rev-vdW-DF2": -0.42, "r²SCAN+rVV10": -0.36, "optB88-vdW": -0.51, "RPBE": -0.21}, {"member": "θ-CuAl₂(001)", "note": "acac* moves an atom of the slab by 0.8 Å, so it doesn't simply lie on the face as that was cut.", "rev-vdW-DF2": -0.05, "r²SCAN+rVV10": 0.03, "optB88-vdW": -0.07, "RPBE": 0.06}, {"member": "θ-CuAl₂(101)", "rev-vdW-DF2": 0.11, "r²SCAN+rVV10": 0.02, "optB88-vdW": 0.16, "RPBE": 0.54}], "agreement": {"margin": 0.05, "all methods but RPBE": {"on_each_member's_sign": {"agree": 25, "disagree": 0, "too_close_to_tell": 6}, "on_each_pair's_order": {"agree": 354, "disagree": 38, "too_close_to_tell": 73}}, "all methods": {"on_each_member's_sign": {"agree": 20, "disagree": 5, "too_close_to_tell": 6}, "on_each_pair's_order": {"agree": 312, "disagree": 77, "too_close_to_tell": 76}}, "r²SCAN+rVV10 against rev-vdW-DF2": {"on_each_member's_sign": {"agree": 26, "disagree": 0, "too_close_to_tell": 5}, "on_each_pair's_order": {"agree": 386, "disagree": 10, "too_close_to_tell": 69}, "mean_difference": -0.0997, "mean_absolute_difference_as_percent_of_the_mean_size": 35.0, "mean_absolute_difference_in_changes_between_members_as_percent_of_their_mean_size": 31.1}, "optB88-vdW against rev-vdW-DF2": {"on_each_member's_sign": {"agree": 26, "disagree": 0, "too_close_to_tell": 5}, "on_each_pair's_order": {"agree": 385, "disagree": 9, "too_close_to_tell": 71}, "mean_difference": 0.0255, "mean_absolute_difference_as_percent_of_the_mean_size": 17.5, "mean_absolute_difference_in_changes_between_members_as_percent_of_their_mean_size": 23.8}, "RPBE against rev-vdW-DF2": {"on_each_member's_sign": {"agree": 21, "disagree": 3, "too_close_to_tell": 7}, "on_each_pair's_order": {"agree": 347, "disagree": 38, "too_close_to_tell": 80}, "mean_difference": 0.173, "mean_absolute_difference_as_percent_of_the_mean_size": 55.7, "mean_absolute_difference_in_changes_between_members_as_percent_of_their_mean_size": 55.7}}}, {"quantity": "the barrier, as the rise from the reactants to the highest of them, the top and the products, in eV", "methods_and_checks": ["Plane-wave PAW DFT. rev-vdW-DF2 made the structures and vibrations, from starts that learned potentials proposed, and r²SCAN+rVV10, optB88-vdW and RPBE are single points on those structures. optB88-vdW is close kin to rev-vdW-DF2, so their agreement shows little, and RPBE has no dispersion, so it binds large fragments too weakly. A star marks what is adsorbed. Each fragment is alone in its cell on a clean face, where a film that grows is crowded and rough. Energies are electronic, with no zero-point energy unless they say so. Against 15 barriers of small molecules on Ru, Rh, Ir and NiAl, derived from measurements (three are those of functionals that match molecular beams, one of them RPBE), the mean absolute error was 0.41 eV (46% of the mean size) in rev-vdW-DF2, 0.50 (55%) in r²SCAN+rVV10, 0.35 (39%) in optB88-vdW and 0.16 (18%) in RPBE. On average rev-vdW-DF2 put the 7 from the gas 0.56 eV (77%) too low, the 5 splittings on the surface 0.29 eV (31%) too low and the 3 recombinations 0.28 eV (22%) too high. In rev-vdW-DF2, 29 differences between them of over 0.2 eV (0.87 on average) were 58% off, and 86% had the right sign. So rev-vdW-DF2 missed our pass mark (0.2 eV and 25%, with differences under 50% off and 85% right in sign). RPBE met it. Trends between faces are barely tested. No measured case had a halogen, a precursor or a large ligand, or was on Mo or a silicide."], "members": [{"member": "Al₃Sc(111)", "rev-vdW-DF2": 0.77, "r²SCAN+rVV10": 0.78, "optB88-vdW": 0.81, "RPBE": 1.09}, {"member": "Co(0001)", "rev-vdW-DF2": 0.85, "r²SCAN+rVV10": 0.93, "optB88-vdW": 0.94, "RPBE": 1.02}, {"member": "CoAl(110)", "rev-vdW-DF2": 0.56, "r²SCAN+rVV10": 0.63, "optB88-vdW": 0.61, "RPBE": 0.73}, {"member": "CoSi(100)", "rev-vdW-DF2": 0.68, "r²SCAN+rVV10": 0.69, "optB88-vdW": 0.71, "RPBE": 0.69}, {"member": "CoSi₂(111)", "rev-vdW-DF2": 0.6, "r²SCAN+rVV10": 0.61, "optB88-vdW": 0.65, "RPBE": 0.81}, {"member": "Cu(111)", "rev-vdW-DF2": 1.16, "r²SCAN+rVV10": 1.05, "optB88-vdW": 1.29, "RPBE": 1.57}, {"member": "Ir(100)", "rev-vdW-DF2": 0.52, "r²SCAN+rVV10": 0.38, "optB88-vdW": 0.62, "RPBE": 0.88}, {"member": "IrAl(110)", "rev-vdW-DF2": 0.64, "r²SCAN+rVV10": 0.56, "optB88-vdW": 0.67, "RPBE": 0.62}, {"member": "IrSi(011)", "rev-vdW-DF2": 0.46, "r²SCAN+rVV10": 0.5, "optB88-vdW": 0.34, "RPBE": 0.2}, {"member": "MnP-type RhSi(011)", "rev-vdW-DF2": 0.57, "r²SCAN+rVV10": 0.61, "optB88-vdW": 0.51, "RPBE": 0.51}, {"member": "Mo(111)", "rev-vdW-DF2": 0.37, "r²SCAN+rVV10": 0.35, "optB88-vdW": 0.43, "RPBE": 0.55}, {"member": "Mo(321)", "rev-vdW-DF2": 0.38, "r²SCAN+rVV10": 0.36, "optB88-vdW": 0.42, "RPBE": 0.53}, {"member": "Ni(111)", "rev-vdW-DF2": 0.72, "r²SCAN+rVV10": 0.85, "optB88-vdW": 0.74, "RPBE": 0.65}, {"member": "NiAl(100)", "rev-vdW-DF2": 0.74, "r²SCAN+rVV10": 0.8, "optB88-vdW": 0.78, "RPBE": 0.73}, {"member": "NiSi(010)", "rev-vdW-DF2": 1.08, "r²SCAN+rVV10": 1.16, "optB88-vdW": 1.17, "RPBE": 1.28}, {"member": "NiSi(111)", "rev-vdW-DF2": 0.78, "r²SCAN+rVV10": 0.81, "optB88-vdW": 0.78, "RPBE": 0.84}, {"member": "NiSi₂(111)", "rev-vdW-DF2": 0.56, "r²SCAN+rVV10": 0.58, "optB88-vdW": 0.56, "RPBE": 0.72}, {"member": "Ni₂Al₃(10-11)", "rev-vdW-DF2": 0.81, "r²SCAN+rVV10": 0.92, "optB88-vdW": 0.79, "RPBE": 0.92}, {"member": "Pt(111)", "rev-vdW-DF2": 0.74, "r²SCAN+rVV10": 0.66, "optB88-vdW": 0.82, "RPBE": 0.92}, {"member": "PtSi(011)", "rev-vdW-DF2": 0.39, "r²SCAN+rVV10": 0.37, "optB88-vdW": 0.42, "RPBE": 0.7}, {"member": "Rh(100)", "rev-vdW-DF2": 0.29, "r²SCAN+rVV10": 0.18, "optB88-vdW": 0.39, "RPBE": 0.65}, {"member": "Rh(111)", "rev-vdW-DF2": 0.39, "r²SCAN+rVV10": 0.32, "optB88-vdW": 0.46, "RPBE": 0.43}, {"member": "Rh(211)", "rev-vdW-DF2": 0.56, "r²SCAN+rVV10": 0.52, "optB88-vdW": 0.68, "RPBE": 0.82}, {"member": "Ru(0001)", "rev-vdW-DF2": 0.24, "r²SCAN+rVV10": 0.12, "optB88-vdW": 0.34, "RPBE": 0.34}, {"member": "Ru(10-11)", "rev-vdW-DF2": 0.14, "r²SCAN+rVV10": 0.14, "optB88-vdW": 0.17, "RPBE": 0.17}, {"member": "Ru(10-15)", "rev-vdW-DF2": 0.48, "r²SCAN+rVV10": 0.46, "optB88-vdW": 0.57, "RPBE": 0.85}, {"member": "RuAl(110)", "rev-vdW-DF2": 0.48, "r²SCAN+rVV10": 0.3, "optB88-vdW": 0.57, "RPBE": 0.64}, {"member": "ScSi(010)", "rev-vdW-DF2": 0.62, "r²SCAN+rVV10": 0.7, "optB88-vdW": 0.6, "RPBE": 0.67}, {"member": "η₂-CuAl(001)", "rev-vdW-DF2": 0.75, "r²SCAN+rVV10": 0.93, "optB88-vdW": 0.71, "RPBE": 1.14}, {"member": "θ-CuAl₂(001)", "note": "acac* moves an atom of the slab by 0.8 Å, so it doesn't simply lie on the face as that was cut. The top moves an atom of the slab by 0.81 Å, so it doesn't simply lie on the face as that was cut.", "rev-vdW-DF2": 1.12, "r²SCAN+rVV10": 1.3, "optB88-vdW": 1.08, "RPBE": 1.22}, {"member": "θ-CuAl₂(101)", "rev-vdW-DF2": 1.04, "r²SCAN+rVV10": 1.05, "optB88-vdW": 1.06, "RPBE": 1.29}], "agreement": {"margin": 0.05, "all methods but RPBE": {"on_each_member's_sign": {"agree": 31, "disagree": 0}, "on_each_pair's_order": {"agree": 355, "disagree": 27, "too_close_to_tell": 83}}, "all methods": {"on_each_member's_sign": {"agree": 31, "disagree": 0}, "on_each_pair's_order": {"agree": 304, "disagree": 69, "too_close_to_tell": 92}}, "r²SCAN+rVV10 against rev-vdW-DF2": {"on_each_member's_sign": {"agree": 31, "disagree": 0}, "on_each_pair's_order": {"agree": 387, "disagree": 5, "too_close_to_tell": 73}, "mean_difference": 0.00419, "mean_absolute_difference_as_percent_of_the_mean_size": 11.0, "mean_absolute_difference_in_changes_between_members_as_percent_of_their_mean_size": 35.4}, "optB88-vdW against rev-vdW-DF2": {"on_each_member's_sign": {"agree": 31, "disagree": 0}, "on_each_pair's_order": {"agree": 379, "disagree": 7, "too_close_to_tell": 79}, "mean_difference": 0.0387, "mean_absolute_difference_as_percent_of_the_mean_size": 9.2, "mean_absolute_difference_in_changes_between_members_as_percent_of_their_mean_size": 22.4}, "RPBE against rev-vdW-DF2": {"on_each_member's_sign": {"agree": 31, "disagree": 0}, "on_each_pair's_order": {"agree": 331, "disagree": 45, "too_close_to_tell": 89}, "mean_difference": 0.151, "mean_absolute_difference_as_percent_of_the_mean_size": 28.4, "mean_absolute_difference_in_changes_between_members_as_percent_of_their_mean_size": 61.8}}}]}